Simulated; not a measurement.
{"material": "amorphous SiO₂/largely crystalline HfO₂ with an oxide layer of 50% Pb and 50% Ti", "family": "dipole layers between amorphous silica and largely crystalline hafnia", "design": {"dopant": "Ti", "codopant": "Pb", "share": 50}, "added_cations_1e14_per_cm2": {"Pb": 3.63, "Ti": 3.63}, "method": "Learned potentials made this structure. NEP89 quenched the two films, and PET-MAD relaxed them, and then, with every mass set to 25 u, melted the middle of the stack at 5000 K, held it at 3200 K for 4.5 ps, cooled it to 1400 K in 9 ps and then to 100 K, and relaxed it. r²SCAN at 500 eV (PAW, Γ point, dipole correction) then relaxed it for up to 12 steps, towards 0.12 eV/Å. Atoms tagged 0 stayed where the potentials put them, and those tagged 2 moved as one body. The undoped stacks' and crystalline oxides' values were calculated beforehand in the DFT code, with the same PAW files. A threshold shift is the vacuum step of a blank, which is the same stack with a layer of HfO₂, less this stack's.", "check_against_measurements": "This method missed its check: for six elements, differences between mean shifts were 0.32 V off, where 0.25 was allowed and predicting no change gives 0.44. That supports a large change's direction, and not its size. The other quantities are unchecked. No measured shift was compared for Pb. Measured with Ti alone, in other stacks: about +0.25 V for 1 nm of its oxide (Maeng et al., Applied Physics Letters 96, 082905, 2010).", "limits": "There is no silicon channel, gate metal or fixed charge, and the layer was put at the interface by hand. The potentials have no explicit long-range electrostatics. PET-MAD's energies favour large dipoles more than r²SCAN's do, so it probably exaggerates differences between layers. The slab's free faces can set its gap. The melt's height is fixed by an assumed volume for each oxide, which the added thickness mostly repeats.", "note": "This is one small glass. Its step scatters from glass to glass by 0.6 to 1.2 V, depending on the layer, so only the mean of many is a prediction. A state's shares are as the DFT code divides it among the atoms, and another division would give other shares.", "zero_of_the_shifts": "The blank only adds HfO₂ to HfO₂, which should shift nothing, yet its vacuum step lies 0.26 ± 0.05 V from that of the stack with no layer, for an unknown cause. So the zero of these shifts is unsure by about that much, and those from the blank were mostly more negative than the measured ones.", "threshold_shift_of_all_cells_V": {"mean": -0.456, "standard_error": 0.061, "cells": 127, "mean_from_the_stack_with_no_layer": -0.196}, "r2SCAN": {"vacuum_step_hafnia_less_silica_eV": -1.287, "slab_gap_eV": 3.346, "highest_filled_state_shares": {"O": 0.77, "Si": 0.02, "Hf": 0.02, "Ti": 0.01, "Pb": 0.19}, "lowest_empty_state_shares": {"O": 0.22, "Si": 0.01, "Hf": 0.03, "Ti": 0.68, "Pb": 0.05}, "threshold_shift_V": 0.491, "largest_force_left_eV_per_angstrom": 0.084, "dopants": {"Pb": {"effective_coordination_number": 3.89, "oxygen_bond_angstrom": 2.373, "share_of_its_oxygens_on_Si": 0.36, "share_of_its_oxygens_on_Hf": 0.57}, "Ti": {"effective_coordination_number": 4.17, "oxygen_bond_angstrom": 1.856, "share_of_its_oxygens_on_Si": 0.31, "share_of_its_oxygens_on_Hf": 0.56}}, "Si_O_Si_bridges": 44, "oxygens_on_one_Si": 9, "O_O_bonds": 0}, "structure_from_the_learned_potentials": {"cell_angstrom": [10.5, 10.5, 29.0], "elements": "O Si O O Si O O O Si O O O Si Si O O Si O O Si Si Si O O O O O O O Si Si O O Si O Si Si O Si O O O O O O O Si O O Si O Si O Si O Si O O O Si O O O Si O O Si Si O O O O O O Hf O O Hf O Hf O Hf O O Hf O O O O O O Hf O O Hf Hf O O Hf O Hf O O O O O O Hf Hf Hf O Hf O Hf Hf O Hf O O O O Hf O O O Hf Hf O O Hf O O O Hf O O Hf O O O Hf O O O O O O O Ti O Pb O Ti Pb O Ti Pb O Pb O O O O Ti", "tags": "11101001111001111000000001101101110011010000100011111010011010010000101122212222121121212211212111112211211111222112112211221221122212111222122111111111111111111111", "positions_angstrom": [[0.078, 9.268, 13.239], [9.72, 10.474, 13.929], [5.243, 5.444, 9.408], [5.727, 4.44, 7.219], [2.829, 8.525, 10.576], [9.86, 3.636, 5.819], [4.069, 10.345, 7.558], [5.041, 2.416, 18.076], [1.108, 2.494, 13.375], [6.886, 3.685, 9.396], [4.088, 5.359, 13.32], [3.89, 1.062, 5.215], [5.192, 7.603, 6.003], [5.977, 1.696, 11.043], [0.335, 6.053, 10.096], [2.95, 6.055, 9.212], [1.478, 6.706, 9.162], [2.062, 2.992, 5.568], [9.553, 6.292, 5.977], [6.739, 4.906, 8.376], [4.602, 10.347, 6.012], [10.162, 10.208, 6.445], [0.714, 2.523, 7.755], [4.682, 3.587, 5.131], [3.867, 2.398, 7.474], [6.7, 2.142, 14.205], [2.118, 1.9, 12.192], [0.279, 1.008, 5.648], [9.139, 2.52, 9.219], [7.897, 7.942, 8.947], [3.622, 2.554, 5.854], [1.683, 8.298, 9.42], [5.124, 2.968, 11.605], [6.638, 0.614, 13.661], [6.201, 0.14, 6.18], [4.479, 6.776, 8.847], [9.423, 6.222, 10.88], [0.604, 1.18, 10.16], [4.22, 1.172, 8.5], [3.068, 1.505, 9.626], [7.399, 4.626, 5.243], [4.439, 8.884, 5.305], [8.222, 4.952, 7.69], [5.248, 6.187, 5.208], [5.54, 1.212, 9.51], [1.017, 6.368, 7.684], [5.783, 4.693, 5.626], [9.318, 7.638, 8.313], [9.971, 6.452, 12.404], [10.442, 5.234, 13.45], [2.647, 10.029, 11.143], [2.081, 1.011, 10.803], [2.557, 8.111, 14.381], [8.778, 4.847, 6.143], [8.159, 0.003, 13.489], [7.301, 9.563, 6.682], [8.658, 9.953, 5.904], [1.75, 2.905, 14.83], [2.326, 7.552, 11.782], [10.303, 7.266, 7.068], [7.562, 2.234, 11.257], [10.142, 0.188, 7.999], [4.367, 7.405, 7.373], [8.19, 3.31, 10.221], [7.586, 9.566, 8.285], [0.325, 8.695, 6.414], [10.347, 1.604, 8.766], [0.586, 2.57, 6.14], [8.737, 4.716, 10.861], [6.732, 8.081, 6.28], [8.386, 7.444, 10.497], [4.28, 8.068, 9.939], [8.839, 9.327, 21.855], [5.339, 6.604, 22.054], [1.84, 8.078, 23.44], [5.393, 5.172, 18.293], [3.581, 1.682, 23.864], [0.086, 0.242, 22.334], [5.332, 4.074, 21.857], [0.086, 5.49, 22.34], [5.762, 10.225, 14.719], [5.341, 8.077, 23.444], [3.588, 5.205, 20.185], [9.766, 10.229, 15.534], [7.087, 0.24, 22.341], [1.968, 7.552, 18.137], [7.085, 1.68, 23.869], [3.663, 7.887, 19.931], [0.089, 9.373, 23.807], [1.837, 6.603, 22.052], [0.122, 7.9, 19.796], [8.892, 3.779, 19.698], [1.836, 1.354, 22.048], [7.071, 10.387, 20.007], [8.833, 2.826, 23.445], [1.865, 8.947, 19.698], [3.687, 10.46, 20.175], [4.874, 10.144, 17.836], [5.542, 8.901, 16.162], [3.116, 5.232, 16.115], [1.834, 2.826, 23.441], [7.092, 9.373, 23.817], [3.487, 2.63, 20.008], [8.643, 5.15, 18.165], [3.589, 6.934, 23.864], [9.216, 2.445, 18.038], [1.87, 2.477, 17.864], [5.331, 3.711, 19.698], [0.167, 1.148, 18.589], [3.63, 6.378, 18.499], [0.086, 1.679, 23.865], [3.587, 5.49, 22.339], [8.838, 6.604, 22.053], [3.537, 1.187, 18.534], [1.819, 3.814, 19.814], [8.836, 1.357, 22.051], [0.143, 6.475, 18.185], [5.42, 7.676, 18.062], [3.591, 9.376, 23.815], [0.09, 6.931, 23.868], [0.189, 2.596, 20.028], [8.82, 9.031, 19.803], [5.344, 9.324, 21.859], [5.337, 1.353, 22.055], [7.111, 5.175, 20.258], [8.84, 8.077, 23.441], [7.086, 5.489, 22.342], [0.055, 5.177, 20.091], [1.936, 5.078, 18.269], [3.586, 0.24, 22.338], [7.077, 4.122, 23.818], [1.843, 9.325, 21.854], [1.838, 10.429, 18.287], [5.333, 2.828, 23.443], [7.009, 7.884, 20.109], [0.056, 10.438, 20.239], [5.347, 9.102, 19.694], [8.828, 4.076, 21.86], [7.091, 6.93, 23.869], [1.834, 4.075, 21.858], [7.044, 6.435, 18.706], [0.079, 4.122, 23.814], [3.582, 4.125, 23.815], [0.204, 4.625, 16.572], [10.422, 1.415, 13.592], [7.122, 2.733, 19.7], [10.339, 7.506, 16.445], [9.285, 10.122, 18.104], [9.187, 8.848, 16.626], [6.796, 6.838, 8.533], [8.575, 3.877, 16.12], [4.804, 7.273, 15.379], [1.807, 3.936, 16.442], [3.485, 4.496, 11.171], [1.229, 6.041, 14.07], [1.252, 7.836, 13.275], [6.368, 4.076, 13.234], [5.93, 0.512, 12.159], [7.058, 1.244, 17.949], [8.697, 7.632, 18.288], [7.446, 8.562, 16.182], [0.544, 3.89, 12.719], [9.131, 4.887, 14.261], [3.405, 6.35, 14.642]]}, "structure_after_r2SCAN": {"cell_angstrom": [10.5, 10.5, 29.0], "elements": "O Si O O Si O O O Si O O O Si Si O O Si O O Si Si Si O O O O O O O Si Si O O Si O Si Si O Si O O O O O O O Si O O Si O Si O Si O Si O O O Si O O O Si O O Si Si O O O O O O Hf O O Hf O Hf O Hf O O Hf O O O O O O Hf O O Hf Hf O O Hf O Hf O O O O O O Hf Hf Hf O Hf O Hf Hf O Hf O O O O Hf O O O Hf Hf O O Hf O O O Hf O O Hf O O O Hf O O O O O O O Ti O Pb O Ti Pb O Ti Pb O Pb O O O O Ti", "tags": "11101001111001111000000001101101110011010000100011111010011010010000101122212222121121212211212111112211211111222112112211221221122212111222122111111111111111111111", "positions_angstrom": [[0.231, 9.051, 13.092], [9.816, 10.174, 13.824], [5.235, 5.426, 9.399], [5.727, 4.44, 7.219], [2.864, 8.466, 10.56], [9.86, 3.636, 5.819], [4.069, 10.345, 7.558], [5.278, 1.706, 17.772], [1.115, 2.27, 13.296], [6.876, 3.678, 9.398], [4.027, 4.991, 13.091], [3.89, 1.062, 5.215], [5.192, 7.603, 6.003], [6.03, 1.535, 11.011], [0.332, 6.033, 10.104], [2.955, 6.051, 9.197], [1.473, 6.682, 9.167], [2.062, 2.992, 5.568], [9.553, 6.292, 5.977], [6.739, 4.906, 8.376], [4.602, 10.347, 6.012], [10.162, 10.208, 6.445], [0.714, 2.523, 7.755], [4.682, 3.587, 5.131], [3.867, 2.398, 7.474], [6.666, 1.728, 14.167], [2.13, 1.805, 12.107], [0.279, 1.008, 5.648], [9.142, 2.518, 9.215], [7.903, 7.934, 8.96], [3.622, 2.554, 5.854], [1.689, 8.27, 9.432], [5.118, 2.728, 11.636], [6.717, 0.24, 13.529], [6.201, 0.14, 6.18], [4.479, 6.776, 8.847], [9.42, 6.175, 10.899], [0.603, 1.128, 10.137], [4.22, 1.172, 8.5], [3.072, 1.484, 9.61], [7.399, 4.626, 5.243], [4.439, 8.884, 5.305], [8.222, 4.952, 7.69], [5.248, 6.187, 5.208], [5.563, 1.169, 9.462], [1.017, 6.368, 7.684], [5.783, 4.693, 5.626], [9.318, 7.638, 8.313], [9.971, 6.308, 12.434], [10.42, 5.068, 13.468], [2.68, 9.968, 11.11], [2.082, 0.921, 10.745], [2.684, 7.786, 14.382], [8.778, 4.847, 6.143], [8.273, -0.271, 13.341], [7.301, 9.563, 6.682], [8.658, 9.953, 5.904], [1.952, 2.534, 14.658], [2.433, 7.441, 11.744], [10.303, 7.266, 7.068], [7.573, 2.164, 11.229], [10.142, 0.188, 7.999], [4.367, 7.405, 7.373], [8.173, 3.284, 10.221], [7.586, 9.566, 8.285], [0.325, 8.695, 6.414], [10.347, 1.604, 8.766], [0.586, 2.57, 6.14], [8.737, 4.673, 10.864], [6.732, 8.081, 6.28], [8.405, 7.415, 10.508], [4.318, 8.063, 9.915], [9.109, 8.536, 21.553], [5.609, 5.813, 21.752], [2.11, 7.287, 23.138], [5.634, 4.436, 17.976], [3.851, 0.891, 23.562], [0.356, -0.55, 22.032], [5.602, 3.283, 21.556], [0.356, 4.699, 22.039], [5.916, 9.692, 14.488], [5.612, 7.286, 23.143], [3.883, 4.447, 19.891], [9.866, 9.809, 15.404], [7.357, -0.551, 22.039], [2.239, 6.864, 17.819], [7.355, 0.888, 23.567], [3.931, 7.149, 19.63], [0.359, 8.582, 23.505], [2.107, 5.812, 21.75], [0.396, 7.158, 19.495], [9.134, 3.04, 19.38], [2.106, 0.563, 21.746], [7.331, 9.621, 19.723], [9.103, 2.035, 23.143], [2.134, 8.231, 19.392], [3.944, 9.708, 19.878], [5.126, 9.442, 17.565], [5.769, 8.295, 15.879], [3.351, 4.776, 15.948], [2.104, 2.034, 23.14], [7.362, 8.582, 23.516], [3.74, 1.872, 19.743], [8.774, 4.33, 17.776], [3.859, 6.143, 23.562], [9.476, 1.707, 17.77], [2.113, 1.824, 17.603], [5.576, 2.977, 19.397], [0.418, 0.417, 18.315], [3.908, 5.662, 18.205], [0.356, 0.888, 23.563], [3.857, 4.699, 22.037], [9.108, 5.813, 21.751], [3.787, 0.476, 18.257], [2.063, 3.059, 19.533], [9.106, 0.566, 21.75], [0.424, 5.836, 17.827], [5.69, 6.962, 17.733], [3.861, 8.585, 23.514], [0.36, 6.14, 23.566], [0.451, 1.829, 19.767], [9.074, 8.236, 19.517], [5.614, 8.533, 21.557], [5.607, 0.562, 21.753], [7.374, 4.427, 19.942], [9.11, 7.286, 23.14], [7.356, 4.698, 22.04], [0.278, 4.415, 19.755], [2.22, 4.398, 18.056], [3.856, -0.551, 22.036], [7.347, 3.331, 23.517], [2.113, 8.534, 21.553], [2.096, 9.729, 17.981], [5.603, 2.037, 23.142], [7.276, 7.112, 19.784], [0.345, 9.669, 19.942], [5.62, 8.355, 19.397], [9.098, 3.285, 21.559], [7.361, 6.139, 23.568], [2.104, 3.284, 21.556], [7.292, 5.67, 18.364], [0.349, 3.331, 23.513], [3.852, 3.334, 23.514], [0.487, 4.122, 16.357], [10.472, 1.159, 13.584], [7.362, 1.979, 19.409], [10.653, 7.019, 16.149], [9.492, 9.4, 17.879], [9.392, 8.249, 16.349], [6.8, 6.823, 8.55], [8.949, 3.116, 15.757], [5.004, 6.724, 15.029], [2.094, 3.402, 16.297], [3.561, 4.252, 10.906], [1.341, 5.76, 13.923], [1.381, 7.605, 13.249], [6.227, 3.743, 13.36], [6.05, 0.253, 12.005], [7.323, 0.536, 17.641], [8.976, 6.861, 17.953], [7.668, 7.93, 15.882], [0.389, 3.642, 12.785], [9.155, 4.856, 14.392], [3.46, 5.954, 14.472]]}, "run_times": ["melt and quench of 2 cells with the learned potential PET-MAD, 64 runs (164 atoms): 3,334 to 6,077 s each on 4 vCPUs (AMD EPYC).", "r²SCAN relaxation, 127 runs (164 atoms): 115 to 1,108 s each on 16 vCPUs (AMD EPYC, Intel Xeon).", "HSE06 single point, 4 runs (164 atoms): 477 to 693 s each on 16 vCPUs (AMD EPYC)."]}